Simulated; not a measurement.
{"formula": "Rb4BeAs2", "space_group": "R-3m", "property": "effective masses", "method": {"name": "r²SCAN+rVV10 without spin–orbit coupling or phonons, as the bare bands' conductivity masses, averaged over each edge's carriers at 300 K", "program": "The DFT code and BoltzTraP2 26.3.1", "known_error": "In our tests against HSE06 with spin–orbit coupling, r²SCAN's mean masses were 8% off for the electrons of 12 semiconductors and 13% off for the holes of nine, which were mostly too light."}, "notes": ["A carrier's mass is the harmonic mean over directions.", "The distance to the next band is the least at one k-point, among the states within 0.1 eV of the edge.", "Coordinates of k are in the reciprocal axes of the conventional cell.", "The remaining notes are on the crystal's structure and ground state.", "The gap in r²SCAN+rVV10 is typically 20 to 30% too narrow, by our tests."], "values": {"electron_mass_mₑ": 0.3, "electron_density_of_states_mass_mₑ": 0.29, "effective_density_of_conduction_states_at_300_K_per_cm3": 3.9e+18, "conduction_bottom_at": "Γ", "distance_to_the_next_conduction_band_eV": 1.69, "hole_mass_mₑ": 2.7, "hole_masses_by_direction_mₑ": {"in the ab plane": 2.4, "along c": 3.9}, "hole_density_of_states_mass_mₑ": 5.7, "effective_density_of_valence_states_at_300_K_per_cm3": 3.4e+20, "valence_top_at": "zone-boundary point k = (0.5, 0, 0.5)", "distance_to_the_next_valence_band_eV": 0.12}, "structure": {"cell": {"a": 5.874, "c": 26.46}, "sites": [["Rb", "6c", 0, 0, 0.2084], ["Rb", "6c", 0, 0, 0.3714], ["Be", "3a", 0, 0, 0], ["As", "6c", 0, 0, 0.0782]], "relaxed_in": "r²SCAN+rVV10", "starting_structure": "a calculated one, made by putting other elements into a structure from the Materials Project or the Crystallography Open Database and relaxing it with the learned potential PET-OMat"}, "ground_state": {"method": "r²SCAN+rVV10", "program": "dft", "energy_above_hull_meV_per_atom": 0, "magnetic_order": "none"}, "run_times": {"this_property": ["r²SCAN+rVV10 single point with band energies, 2 runs (7 atoms, 32 k-points): 7 s (bands at 28 k-points) and 7 s (bands at 34 k-points) on 4 vCPUs (AMD EPYC).", "r²SCAN+rVV10 single point with band energies, 4 runs (7 atoms, 32 k-points): from 6 s (bands at 180 k-points) to 7 s (bands at 320 k-points) on 16 vCPUs, summing to 27 s.", "BoltzTraP2, band interpolation and Boltzmann transport (7 atoms, 3 bands, 339 irreducible k-points): 8 s on 4 vCPUs (Intel Xeon).", "Together these used 8.7 vCPU-minutes."]}}